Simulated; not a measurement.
{"formula": "LiAgSn2S4", "space_group": "Fmm2", "property": "band gap", "method": {"name": "HSE06, without phonons or spin–orbit coupling, but for the values that name the coupling", "program": "dft", "known_error": "In our tests HSE06 closed several narrow gaps, of up to 0.3 eV, and an optical one of 0.75 eV. A zero can also be false where the real crystal has a lower symmetry."}, "notes": ["The calculation keeps the crystal's symmetry, so it could miss a gap that needs orbitals or charges to order, or atoms to pair."], "structure": {"cell": {"a": 7.787, "b": 9.576, "c": 10.074}, "sites": [["Li", "4a", 0, 0, 0], ["Ag", "4a", 0, 0, 0.4925], ["Sn", "8b", 0.25, 0.25, 0.2377], ["S", "8c", 0, 0.2454, 0.9003], ["S", "8d", 0.242, 0, 0.1539]], "relaxed_in": "r²SCAN", "starting_structure": "a calculated one from the Alexandria database"}, "values": {"band_gap_eV": 0.0, "band_gap_with_spin_orbit_eV": 0.0}, "ground_state": {"method": "r²SCAN", "program": "dft", "energy_above_hull_meV_per_atom": 75, "band_gap_eV": 0.0, "band_gap_with_spin_orbit_eV": 0.0, "magnetic_order": "none"}, "notes_on_the_results": {"notes": ["When HSE06 is made self-consistent with spin–orbit coupling, any gap is still under 0.05 eV."]}, "run_times": {"this_property": ["HSE06 single point with band energies (8 atoms, 105 k-points, bands at 5 k-points): 44 s on 16 vCPUs (Intel Xeon).", "HSE06 single point (8 atoms, 105 k-points): 32 s on 16 vCPUs (Intel Xeon).", "HSE06+SOC single point with band energies (8 atoms, 105 k-points, bands at 2 k-points): 5.5 min on 16 vCPUs (Intel Xeon).", "Together these used 1.8 vCPU-hours."]}}